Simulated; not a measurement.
{"property": "hyperfine couplings of a paramagnetic defect, as ESR and ENDOR would see them", "host": "zinc-blende GaAs", "formula": "GaAs", "defect": "O on a site of As next to Si on a site of Ga", "symbol": "O_As–Si_Ga", "charge": -1, "spin_S": "1/2", "method": "Every coupling is calculated by DFT, and not measured, in the plane-wave PAW program VASP 6.6.1 (a patched build), with the tensors as in Szász, Hornos, Marsman and Gali (Phys. Rev. B 88, 075202). Each is under its method's name: the screened hybrid HSE06; DD-PBE0, an unscreened hybrid with a share of 1/ε∞ = 0.086 of exact exchange (with ε∞ from r²SCAN in our DFT code); the meta-GGA r²SCAN; or the GGA PBEsol. With less exact exchange a trapped carrier tends to spread further. The cell has 216 sites, on r²SCAN's lattice from our DFT code, with one mean-value k-point, a cutoff of 400 eV and the PAW files As_GW, Ga_GW, O and Si_GW. The starting structure and the spin came from an earlier search over sites, shapes and spins, in r²SCAN and HSE06 in our DFT code. HSE06 relaxed it at that spin, aiming at forces under 0.05 eV/Å. Each method was then made self-consistent at that one structure and spin, from HSE06's orbitals. To show the one k-point's error, which is probably smaller in the hybrids, PBEsol was also run on a 2×2×2 Monkhorst–Pack mesh. The contact term includes VASP's perturbative term for the core's polarisation at O, which VASP finds with a GGA's potential in every method. It leaves out the frozen core's polarisation at As, Ga and Si. No quadrupole coupling is given for Ga, as the field gradient there depends too much on the PAW file or on spin–orbit coupling. The calculation is scalar-relativistic, with no spin–orbit coupling, and so has no g shift and no orbital term. It has no vibrations either. Nuclear spins, moments and abundances are from EasySpin's table, after Stone (IAEA INDC(NDS)-0658 and 0650).", "lab_check": "For nuclei other than transition-metal guests' own, the method passed its check against 73 measured couplings of 45 centres: HSE06's median error in a coupling's size was 7%, with 65 within 30%. DD-PBE0's was 7%, r²SCAN's 10% and PBEsol's 19%. HSE06's median error in 16 measured quadrupole couplings' sizes was 8%, and 58 of 71 centres had the point group of their source's model. Signs weren't checked, and many of the measured values were read from abstracts or from others' tables. Another 8 measured centres have no finished calculation.", "known_error": "In tests in HSE06 on a few centres, the largest coupling of the atom with the most spin changed by up to 7% in a cell twice as large (5 centres, in SiC, AlN, Si₃N₄ and HfO₂), by up to 3% with a higher cutoff and finer grids (9 centres), and by under 1% when relaxed further (10). In the first two of those tests, weaker couplings changed by up to 11% and 6%. All of those were at the Γ point. For five more centres in smaller cells of InGaZnO₄, In₂O₃ and ZnO, three of them at a mean-value point, the higher cutoff and finer grids changed none by over 4%. In narrower gaps the spin reaches further, and the errors are larger: for Se⁺ in Si, in PBEsol, 512 sites on a mesh changed the nearest Si's coupling by about 20%, and a weaker one by over a factor of two. Each PAW file was tested on a few small radicals or free ions, against all-electron X2C in PySCF in the same functional, with the coupling's operator by our own code. Each isotope below has VASP's error in a for the worst test with s-like spin, and for the worst with pure p or d spin, whose a comes from polarisation alone, where there was such a test. Those errors are percentages of the all-electron HSE06 value, and a positive one lies on the side away from zero. With p or d spin, much of r²SCAN's and PBEsol's difference from HSE06 in a is this error in the core's treatment, so b and the atoms' spins compare the functionals more fairly. The field gradients weren't tested in that way. Quadrupole couplings of B, Zn, Ga, Ge and In may be somewhat off. Searching 61 defects again, with three times the random moves, found a lower state at 7 of their 183 stable charges (4%).", "definitions": "Couplings are for H = S·A·I, with the state's whole spin S, and include the sign of the isotope's magnetic moment. The isotropic part a is the contact term. The axial part b is half of the dipolar principal value of largest size, so an axial tensor has a + 2b along its axis and a − b across it. At g = 2, 28.0 MHz splits a line by 1 mT. Vzz is the electric field gradient's principal value of largest size, and η is |Vxx − Vyy|/|Vzz|. In the methods other than HSE06, b and Vzz are from the principal values whose axes lie nearest to HSE06's. An atom's spin is the net spin, in electrons, of all the space that is nearer to it than to any other atom, so a vacancy's is shared among its neighbours. The parts by angular momentum are those within its PAW sphere, which misses much of a diffuse orbital and can take in some of a neighbour's. Places are in Å from the defect's middle. They and the axes are in the Cartesian frame of the primitive cell below. A small v is a vacancy.", "notes": ["In the search this charge was never the lowest, at any Fermi level in the gap, so it would be seen only out of equilibrium, as after light or irradiation.", "In PBEsol and PBEsol on the mesh a level is partly filled, or a filled one lies above an empty one, so there the state isn't a gapped ground state at this spin."], "structure_in_HSE06": {"in_words": "One O lies between the sites, with 1 Si at 1.60 Å and 1 Ga at 1.95 Å. One Si lies 0.36 Å from a 4-fold site of Ga, with 1 O at 1.60 Å and 3 As at 2.37 to 2.50 Å. A 4-fold site of As is empty, 1.23 Å from the O and 2.42 Å from the Si. Those two atoms are 1.60 Å apart. Of the host's other atoms, these have drawn together: Ga–Ga from 4.01 to 2.84 Å.", "atoms_as_element_x_y_z_spin": ["O 0.25 -0.31 0.32 0.03", "Si 0.71 0.77 -0.78 0.00", "Ga 0.60 -1.67 1.66 0.01", "Ga -2.31 -1.51 -0.50 0.19", "Ga -2.32 0.50 1.51 0.19", "As 1.93 2.39 0.45 0.00", "As 1.93 -0.45 -2.39 0.00", "As -0.85 2.16 -2.16 0.00", "As 1.90 -0.41 3.30 0.00", "As 1.90 -3.31 0.41 0.00"]}, "spin_on_all_atoms_by_element": {"HSE06": {"As": 0.39, "Ga": 0.58, "O": 0.03, "Si": 0.0}, "DD-PBE0": {"As": 0.41, "Ga": 0.57, "O": 0.03, "Si": 0.0}, "r²SCAN": {"As": 0.4, "Ga": 0.57, "O": 0.03, "Si": 0.0}, "PBEsol": {"As": 0.41, "Ga": 0.56, "O": 0.02, "Si": 0.0}, "PBEsol on the mesh": {"As": 0.4, "Ga": 0.57, "O": 0.02, "Si": 0.01}}, "isotopes": {"¹⁷O": {"I": "5/2", "γ/2π_MHz/T": -5.774, "Q_barn": -0.0256, "natural_abundance_percent": 0.038, "tests_on_radicals": {"with s-like spin": {"all_electron_a_in_HSE06_MHz": -275, "VASP's_error_percent": {"HSE06": 3, "r²SCAN": 15, "PBEsol": 6}}, "with pure p spin": {"all_electron_a_in_HSE06_MHz": -58.8, "VASP's_error_percent": {"HSE06": 5, "r²SCAN": 69, "PBEsol": 19}}, "VASP's_error_in_b_in_HSE06_percent": 2}}, "²⁹Si": {"I": "1/2", "γ/2π_MHz/T": -8.465, "natural_abundance_percent": 4.6832, "tests_on_radicals": {"with s-like spin": {"all_electron_a_in_HSE06_MHz": -416, "VASP's_error_percent": {"HSE06": 1, "r²SCAN": -5, "PBEsol": 2}}, "with pure p spin": {"all_electron_a_in_HSE06_MHz": -145, "VASP's_error_percent": {"HSE06": 3, "r²SCAN": -15, "PBEsol": 8}}, "VASP's_error_in_b_in_HSE06_percent": -1}}, "⁶⁹Ga": {"I": "3/2", "γ/2π_MHz/T": 10.248, "Q_barn": 0.171, "natural_abundance_percent": 60.108, "tests_on_radicals": {"with s-like spin": {"all_electron_a_in_HSE06_MHz": 1783, "VASP's_error_percent": {"HSE06": 1, "r²SCAN": -4, "PBEsol": 1}}, "with pure p spin": {"all_electron_a_in_HSE06_MHz": -310, "VASP's_error_percent": {"HSE06": 6, "r²SCAN": 39, "PBEsol": 2}}, "VASP's_error_in_b_in_HSE06_percent": 3}}, "⁷⁵As": {"I": "3/2", "γ/2π_MHz/T": 7.315, "Q_barn": 0.314, "natural_abundance_percent": 100.0, "tests_on_radicals": {"with s-like spin": {"all_electron_a_in_HSE06_MHz": 1127, "VASP's_error_percent": {"HSE06": 2, "r²SCAN": -3, "PBEsol": 3}}, "with pure p spin": {"all_electron_a_in_HSE06_MHz": -25.0, "VASP's_error_percent": {"HSE06": 43, "r²SCAN": 218, "PBEsol": -30}}, "VASP's_error_in_b_in_HSE06_percent": 1}}}, "about_the_shells": "No symmetry was imposed on the runs. The approximate point group has those of the crystal's operations that keep the nearby atoms within 0.07 Å (0.2 Å in a flexible network, if its bonds match), and the main spins and their couplings within 15%, in HSE06 or on a mesh if one was run. Spins and tensors are averaged over it, since the supercell and its k-point often have less symmetry than the defect. Where they split like nuclei by more than that, the group found is too low. A shell is the nuclei of one element that lie about as far from the defect's middle and whose principal values match within about 5% of the largest, by symmetry or by chance. Its values are their mean, and its place, neighbours and axis are those of one of them. Only the defect's own atoms, those with the most spin and the most strongly coupled are given, and none that lies nearly as close to the defect's image in the next cell. The values are for one frozen structure, whose spin can be gathered on fewer atoms than ESR finds. A real centre that hops or tunnels between like distortions shows their average, and one on another of the host's sites may differ.", "approximate_point_group": "Cs", "shells": [{"nucleus": "¹⁷O", "count": 1, "role": "the defect's own", "caution": "Some of these results are doubtful; see the notes after them.", "place_Å": "0.25 -0.31 0.32", "from_the_nearest_atom_with_the_most_spin_Å": 2.95, "neighbours": "1 Si at 1.60 Å and 1 Ga at 1.95 Å", "spin_on_each_atom": {"HSE06": 0.028, "DD-PBE0": 0.026, "r²SCAN": 0.029, "PBEsol": 0.019, "PBEsol on the mesh": 0.018}, "spin_in_its_sphere_in_HSE06": {"p": 0.012}, "isotropic_a_MHz": {"HSE06": -2.99, "DD-PBE0": -2.16, "r²SCAN": -7.01, "PBEsol": -1.47, "PBEsol on the mesh": -5.37}, "core's_part_of_a_in_HSE06_MHz": 2.21, "axial_b_MHz": {"HSE06": -2.33, "DD-PBE0": -2.17, "r²SCAN": -2.29, "PBEsol": -1.5, "PBEsol on the mesh": -1.55}, "principal_values_in_HSE06_MHz": [-7.64, -1.11, -0.21], "axis_of_b_in_HSE06": "0.00 0.71 0.71", "quadrupole_coupling_eQVzz/h_MHz": {"HSE06": -6.32, "DD-PBE0": -6.07, "r²SCAN": -6.1, "PBEsol": -5.74, "PBEsol on the mesh": -5.66}, "η_in_HSE06": 0.2, "notes_on_the_results": {"caution": ["Between the one k-point and the mesh, PBEsol differs by over a third in this shell's largest hyperfine coupling, so every method is rough there."]}}, {"nucleus": "²⁹Si", "count": 1, "role": "the defect's own", "caution": "Some of these results are doubtful; see the notes after them.", "place_Å": "0.71 0.77 -0.78", "from_the_nearest_atom_with_the_most_spin_Å": 3.8, "neighbours": "1 O at 1.60 Å and 3 As at 2.37 to 2.50 Å", "spin_on_each_atom": {"HSE06": 0.002, "DD-PBE0": 0.002, "r²SCAN": 0.002, "PBEsol": 0.003, "PBEsol on the mesh": 0.007}, "isotropic_a_MHz": {"HSE06": 0.5, "DD-PBE0": 0.23, "r²SCAN": 0.24, "PBEsol": -3.6, "PBEsol on the mesh": -15.6}, "axial_b_MHz": {"HSE06": 0.13, "DD-PBE0": 0.14, "r²SCAN": 0.12, "PBEsol": 0.14, "PBEsol on the mesh": 0.12}, "principal_values_in_HSE06_MHz": [0.75, 0.4, 0.34], "axis_of_b_in_HSE06": "0.65 -0.54 0.54", "notes_on_the_results": {"caution": ["Between the one k-point and the mesh, PBEsol differs by over a third in this shell's largest hyperfine coupling, so every method is rough there."]}}, {"nucleus": "⁶⁹Ga", "count": 2, "role": "the one with the most spin in HSE06", "place_Å": "-2.31 -1.51 -0.50", "neighbours": "3 As at 2.53 to 2.69 Å and 1 Ga at 2.84 Å", "spin_on_each_atom": {"HSE06": 0.191, "DD-PBE0": 0.177, "r²SCAN": 0.187, "PBEsol": 0.131, "PBEsol on the mesh": 0.113}, "spin_in_its_sphere_in_HSE06": {"s": 0.159, "p": 0.031}, "isotropic_a_MHz": {"HSE06": 2601, "DD-PBE0": 2343, "r²SCAN": 2464, "PBEsol": 1617, "PBEsol on the mesh": 1438}, "axial_b_MHz": {"HSE06": 17.1, "DD-PBE0": 14.4, "r²SCAN": 18.3, "PBEsol": 9.32}, "principal_values_in_HSE06_MHz": [2635, 2592, 2575], "axis_of_b_in_HSE06": "0.96 0.16 0.25"}, {"nucleus": "⁷⁵As", "count": 2, "place_Å": "-1.06 2.21 3.14", "from_the_nearest_atom_with_the_most_spin_Å": 2.68, "neighbours": "4 Ga at 2.44 to 2.68 Å", "spin_on_each_atom": {"HSE06": 0.053, "DD-PBE0": 0.052, "r²SCAN": 0.053, "PBEsol": 0.04, "PBEsol on the mesh": 0.032}, "spin_in_its_sphere_in_HSE06": {"s": 0.013, "p": 0.015, "d": 0.002}, "isotropic_a_MHz": {"HSE06": 299, "DD-PBE0": 272, "r²SCAN": 296, "PBEsol": 199, "PBEsol on the mesh": 183}, "axial_b_MHz": {"HSE06": 11.2, "DD-PBE0": 11.1, "r²SCAN": 11.4, "PBEsol": 8.55, "PBEsol on the mesh": 5.76}, "principal_values_in_HSE06_MHz": [321, 290, 285], "axis_of_b_in_HSE06": "0.60 0.55 0.58", "quadrupole_coupling_eQVzz/h_MHz": {"HSE06": -27.8, "DD-PBE0": -25.6, "r²SCAN": -26.8, "PBEsol": -20.5, "PBEsol on the mesh": -18.4}, "η_in_HSE06": 0.24}, {"nucleus": "⁶⁹Ga", "count": 2, "place_Å": "-2.34 3.71 4.63", "from_the_nearest_atom_with_the_most_spin_Å": 4.48, "neighbours": "4 As at 2.46 to 2.48 Å", "spin_on_each_atom": {"HSE06": 0.029, "DD-PBE0": 0.028, "r²SCAN": 0.029, "PBEsol": 0.022, "PBEsol on the mesh": 0.022}, "spin_in_its_sphere_in_HSE06": {"s": 0.011, "p": 0.011, "d": 0.002}, "isotropic_a_MHz": {"HSE06": 164, "DD-PBE0": 158, "r²SCAN": 171, "PBEsol": 124, "PBEsol on the mesh": 131}, "axial_b_MHz": {"HSE06": 5.77, "DD-PBE0": 5.34, "r²SCAN": 6.19, "PBEsol": 3.74, "PBEsol on the mesh": 3.37}, "principal_values_in_HSE06_MHz": [176, 160, 157], "axis_of_b_in_HSE06": "0.80 -0.41 -0.45"}, {"nucleus": "⁷⁵As", "count": 2, "place_Å": "-3.85 -0.45 3.27", "from_the_nearest_atom_with_the_most_spin_Å": 2.53, "neighbours": "4 Ga at 2.43 to 2.53 Å", "spin_on_each_atom": {"HSE06": 0.04, "DD-PBE0": 0.04, "r²SCAN": 0.039, "PBEsol": 0.03, "PBEsol on the mesh": 0.027}, "spin_in_its_sphere_in_HSE06": {"s": 0.005, "p": 0.014, "d": 0.001}, "isotropic_a_MHz": {"HSE06": 112, "DD-PBE0": 108, "r²SCAN": 106, "PBEsol": 80.7, "PBEsol on the mesh": 92.8}, "axial_b_MHz": {"HSE06": 10.2, "DD-PBE0": 10.1, "r²SCAN": 9.89, "PBEsol": 7.45, "PBEsol on the mesh": 6.42}, "principal_values_in_HSE06_MHz": [133, 103, 101], "axis_of_b_in_HSE06": "-0.53 -0.53 0.66", "quadrupole_coupling_eQVzz/h_MHz": {"HSE06": -38.8, "DD-PBE0": -37.8, "r²SCAN": -38.4, "PBEsol": -32.6, "PBEsol on the mesh": -27.6}, "η_in_HSE06": 0.23}, {"nucleus": "⁷⁵As", "count": 2, "place_Å": "-3.80 -0.51 -2.30", "from_the_nearest_atom_with_the_most_spin_Å": 2.55, "neighbours": "4 Ga at 2.43 to 2.55 Å", "spin_on_each_atom": {"HSE06": 0.031, "DD-PBE0": 0.031, "r²SCAN": 0.029, "PBEsol": 0.024, "PBEsol on the mesh": 0.021}, "spin_in_its_sphere_in_HSE06": {"s": 0.004, "p": 0.011, "d": 0.001}, "isotropic_a_MHz": {"HSE06": 79.1, "DD-PBE0": 77.2, "r²SCAN": 71.6, "PBEsol": 73.8, "PBEsol on the mesh": 67.0}, "axial_b_MHz": {"HSE06": 7.43, "DD-PBE0": 7.28, "r²SCAN": 6.97, "PBEsol": 5.35, "PBEsol on the mesh": 4.65}, "principal_values_in_HSE06_MHz": [94.0, 72.7, 70.7], "axis_of_b_in_HSE06": "0.52 -0.56 0.64", "quadrupole_coupling_eQVzz/h_MHz": {"HSE06": -31.0, "DD-PBE0": -28.6, "r²SCAN": -30.0, "PBEsol": -23.0, "PBEsol on the mesh": -27.7}, "η_in_HSE06": 0.29}, {"nucleus": "⁶⁹Ga", "count": 2, "place_Å": "-5.21 3.76 1.87", "from_the_nearest_atom_with_the_most_spin_Å": 4.37, "neighbours": "4 As at 2.44 to 2.46 Å", "spin_on_each_atom": {"HSE06": 0.013, "DD-PBE0": 0.014, "r²SCAN": 0.013, "PBEsol": 0.013, "PBEsol on the mesh": 0.011}, "spin_in_its_sphere_in_HSE06": {"s": 0.005, "p": 0.004, "d": 0.002}, "isotropic_a_MHz": {"HSE06": 80.3, "DD-PBE0": 84.0, "r²SCAN": 81.9, "PBEsol": 86.2, "PBEsol on the mesh": 71.2}, "axial_b_MHz": {"HSE06": 2.48, "DD-PBE0": 2.39, "r²SCAN": 2.53, "PBEsol": 1.72, "PBEsol on the mesh": 1.42}, "principal_values_in_HSE06_MHz": [85.2, 78.4, 77.2], "axis_of_b_in_HSE06": "-0.33 0.36 0.87"}], "agreement_between_methods": {"about": "Each is against HSE06. The overlap is 1 − Σ|s − s′|/Σ(|s| + |s′|) over all atoms, and is 1 where their spins are the same. The counts and the mean are over the shells above that have a principal value of 5 MHz or more in HSE06, and the mean is of the changes' sizes, in the principal value whose axis lies nearest to that of HSE06's largest.", "DD-PBE0": {"overlap_of_the_atoms'_spins": 0.96, "shells_with_the_same_sign_of_a": "7 of 7", "same_strongest_shell": true, "mean_change_in_the_largest_principal_value_percent": 7}, "r²SCAN": {"overlap_of_the_atoms'_spins": 0.98, "shells_with_the_same_sign_of_a": "7 of 7", "same_strongest_shell": true, "mean_change_in_the_largest_principal_value_percent": 11}, "PBEsol": {"overlap_of_the_atoms'_spins": 0.78, "shells_with_the_same_sign_of_a": "7 of 7", "same_strongest_shell": true, "mean_change_in_the_largest_principal_value_percent": 26}}, "host_crystal": {"space_group": "F-43m", "primitive_cell_Å": ["2.8340 -2.8341 0.0000", "-2.8340 0.0000 -2.8340", "2.8340 2.8341 0.0000"], "supercell_matrix": [[3, 6, 3], [3, 0, 3], [3, 0, -3]], "nearest_image_Å": 17}, "run_times": ["a rough start in PBEsol or PBEsol+U, an HSE06 relaxation, and the couplings in HSE06 and then in the three other methods, and in PBEsol on a mesh, in VASP (216 atoms): 12,269 s on 32 vCPUs (AMD EPYC)."]}